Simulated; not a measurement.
{"formula": "Sc5MgZn3", "space_group": "P6_3/mcm", "property": "optical response and colour of a metal", "method": {"name": "r²SCAN", "program": "dft", "known_error": "In our tests on 21 metals, its reflectance near 633 nm missed the measured one by 4 percentage points in the median, but by 19 to 28 in copper, TiN and AuAl₂, and in an earlier test by 38 in VN."}, "notes": ["The spectrum is that of independent particles, without local fields or spin–orbit coupling. The free electrons' damping isn't calculated, but taken as 0.1 eV. The transitions between bands are smeared by 0.1 eV, and their lifetimes, which would smooth peaks and dips, are left out.", "A reflectance is a flat surface's at normal incidence, and the colour is that of its mirror reflection in daylight. They and ε are means over polarisations. The film is free-standing and has that mean ε, and the sunlight is AM1.5G. The sphere is far smaller than the wavelength, and a value for a range is a mean over photon energy. The dip is the lowest clear local minimum from 390 to 750 nm, and its place is only rough.", "The lowest plasmon is taken as the first energy at which ε₁ rises through zero with an ε₂ under 2, or under 5 if that zero is sharp. The strongest peak of energy loss can lie far higher. Over 8 eV ε₁ often grazes zero, so the plasmon can be many eV wide, and another zero could have counted. Its energy hasn't been tested against measurement."], "values": {"unscreened_plasma_energy_of_free_electrons_eV": 2.31, "least_unscreened_plasma_energy_over_polarisations_eV": 2.14, "polarisation_of_plasmon_and_onset": "along c", "lowest_plasmon_eV": 13.36, "interband_onset_eV": null, "reflectance_percent": {"450 nm": 48, "550 nm": 43, "633 nm": 45, "650 nm": 45}, "permittivity_at_633_nm": {"ε1": 0.24, "ε2": 12}, "dip_in_reflectance": {"wavelength_nm": 560, "reflectance_percent": 42}, "interband_ε2": {"0.5 eV": 68, "0.75 eV": 53, "1 eV": 42, "1.25 eV": 21, "1.5 eV": 15, "2 eV": 12, "3 eV": 9.8, "5 eV": 6.0}, "colour_CIELAB": {"L*": 72, "a*": 2, "b*": -4, "C*": 4}, "sunlight_absorbed_by_an_opaque_piece_percent": 45, "daylight_through_a_10_nm_film_percent": 35, "width_of_hyperbolic_range_eV": 0.0, "absorption_of_a_small_sphere_in_water_um2_per_um3": {"400 to 700 nm": 20, "700 to 1350 nm": 7.9}, "mean_interband_ε2_from_800_to_2500_nm": 38}, "structure": {"cell": {"a": 8.283, "c": 6.104}, "sites": [["Sc", "4d", "1/3", "2/3", 0], ["Sc", "6g", 0.3225, 0, 0.25], ["Mg", "2b", 0, 0, 0], ["Zn", "6g", 0.6526, 0, 0.25]], "relaxed_in": "r²SCAN", "starting_structure": "a calculated one from the Alexandria database"}, "ground_state": {"method": "r²SCAN", "program": "dft", "energy_above_hull_meV_per_atom": 46, "magnetic_order": "none"}, "notes_on_the_results": {"notes": ["The free electrons' plasma energy is 2.31 eV (2.1 across c and 2.6 along c). The plasmon is given for light polarised along c, where the crystal conducts best. That polarisation's ε₁ first rises through zero at 1.73 eV, but with an ε₂ of 8.5 that is too damped to count as a plasmon. The lowest zero that is sharp, or has little loss, is the plasmon at 13.36 eV.", "Up to 8 eV, the mean ε₂ of the transitions between bands has a local peak of 8.7 at 5.7 eV. For light polarised along c, the ε₂ of the transitions between bands is already over 1 at 0.3 eV, the lowest energy that is looked at, so no onset is given. A clear window, in which it stays under 1 just above the plasmon, is looked for only where the plasmon lies under 5 eV.", "At 633 nm, by axis, ε is −0.94 + 13i across c and 2.6 + 11i along c. Depending on the polarisation, it reflects 48% across c and 40% along c, a contrast of 8 points.", "Between 0.5 and 5 eV, a small sphere of it in water absorbs with its most prominent peak at 4.56 eV, where its cross-section for each volume is 71 μm² per μm³ and ε is −1.4 + 5.6i for the polarisation that absorbs most. The sphere's plasmon needs ε₁ near −3.5 and a small ε₂.", "From 2.49 eV to 3.69 eV, ε₁ is negative for one polarisation and positive for another, and that is the widest of several such stretches. But to count as hyperbolic it has to be larger in size than ε₂ in both, and no such range is 0.05 eV wide. Within that stretch it comes nearest at 3.29 eV, where ε is −1.9 + 8.9i across c and 1.9 + 8.9i along c."]}, "run_times": {"this_property": ["r²SCAN single point with independent-particle optics (18 atoms, 189 k-points, 257 bands, k·p interpolation between the k-points): 4.9 min on 4 vCPUs (Intel Xeon)."]}}